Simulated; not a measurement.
{"step": "Si(CH3)2(OH)* → Si(CH3)(OH)* + CH3*", "face": "W(110)", "about": "Part of a network of reactions for the thermal atomic layer deposition of W on itself. The slab was cut from the crystal at rev-vdW-DF2's lattice (a = 3.172 Å), and is 6.7 Å thick, with its lowest 50% of atoms held. In rev-vdW-DF2's tests of this slab with Cl, CO and an adatom, a finer k-mesh than the energies' moved an energy of adsorption by up to 0.04 eV (2.1%), a wider cell (where the site was the same) by 0.010 eV (0.5%), and more held layers by 0.02 eV (0.8%), where the percentages are of those energies' mean size.", "method": "Plane-wave PAW DFT in our DFT code. rev-vdW-DF2 made the structures and vibrations, from starts that learned potentials proposed, and r²SCAN+rVV10, optB88-vdW and RPBE are single points on those structures. optB88-vdW is close kin to rev-vdW-DF2, so their agreement shows little, and RPBE has no dispersion, so it binds large fragments too weakly. A star marks what is adsorbed. Each fragment is alone in its cell on a clean face, where a film that grows is crowded and rough. Energies are electronic, with no zero-point energy unless they say so. The slab is W64, with its lowest 32 atoms held, in a cell of 1.14 nm² by 25 Å, with a dipole correction. Its k-mesh is 3×3 for structures and 3×3 for energies, which are extrapolated from a Gaussian smearing of 0.2 eV. Each energy had a search for lower electronic states. rev-vdW-DF2's also tested for a magnet, and the other methods have spin only where it found one. Wavenumbers are with the slab held still, so by the reduced mass the stretch of a bond to one of its atoms is too low, by up to about half where that atom is much the lighter. Reactants and products are each at their lowest found, and apart, from runs that aren't among those timed here. Atoms count as bonded within 1.22 times the sum of their covalent radii plus 0.1 Å, and hollows of different stacking aren't told apart.", "search": "The learned potential PET-MAD began 18 scans and 40 guesses with the bonds half made, and refined the lowest, which it also tried at 24 other places. Another learned potential climbed from 32 copies of the lowest tops. DFT tried 4 of the lowest paths, and a lower one may exist. Moves between sites and conformers are taken to be faster than the step. One calculator jumped between all these structures, which is the likely cause of any warning on its trajectory's energy.", "known_errors": ["Against 15 barriers of small molecules on Ru, Rh, Ir and NiAl, derived from measurements (three are those of functionals that match molecular beams, one of them RPBE), the mean absolute error was 0.41 eV (46% of the mean size) in rev-vdW-DF2, 0.50 (55%) in r²SCAN+rVV10, 0.35 (39%) in optB88-vdW and 0.16 (18%) in RPBE. On average rev-vdW-DF2 put the 7 from the gas 0.56 eV (77%) too low, the 5 splittings on the surface 0.29 eV (31%) too low and the 3 recombinations 0.28 eV (22%) too high. In rev-vdW-DF2, 29 differences between them of over 0.2 eV (0.87 on average) were 58% off, and 86% had the right sign. So rev-vdW-DF2 missed our pass mark (0.2 eV and 25%, with differences under 50% off and 85% right in sign). RPBE met it. Trends between faces are barely tested. No measured case had a halogen, a precursor or a large ligand, or was on Mo or a silicide.", "A random 162 steps were searched again on PET-MAD alone, about three times as hard and from another seed. In rev-vdW-DF2 its top was over 0.1 eV lower (about 14% of a typical barrier) in 24, and that much higher in 11. Only 10 of the lower ones were converged saddles that lead to the products, and those were at most 0.5 eV lower.", "As a test of the program alone, VASP made r²SCAN+rVV10 single points on the same structures for 1099 steps of smaller fragments without spin. Its barriers differed from our DFT code's by a mean 0.004 eV (0.6% of their mean size), and by at most 0.03."], "outcome": "The top is a saddle that was converged on DFT's forces, with a negative curvature along its mode. DFT relaxations from its two sides gave the structures before and after it. Those could stop at 0.05 eV/Å, so either may be a shelf and no true minimum.", "top_above_the_reactants_eV": {"rev-vdW-DF2": 0.56, "r²SCAN+rVV10": 0.58, "optB88-vdW": 0.6, "RPBE": 0.62, "range": "0.06 eV, 10% of their mean size (0.04 eV without RPBE)"}, "reaction_energy_eV": {"rev-vdW-DF2": -0.41, "r²SCAN+rVV10": -0.51, "optB88-vdW": -0.29, "RPBE": -0.33, "range": "0.22 eV, 57% of their mean size (0.22 eV without RPBE)", "signs": "agree"}, "rates": {"about": "By transition-state theory, at kT/h over the highest in free energy of the top and the two sides, with no tunnelling, diffusion or count of equivalent paths. Where two fragments meet, a constant is per site, and is to be multiplied by both coverages. The adsorbate's atoms vibrate harmonically on a rigid slab, with imaginary modes and those under 50 cm⁻¹ raised to that, which understates the entropy of what is loosely bound.", "°C": [200, 300, 400], "forward": {"rev-vdW-DF2_zero_point_change_to_the_top_eV": -0.04, "rev-vdW-DF2_prefactor_over_the_top_at_300_°C_per_s": "5.3e+12", "log10_rate_constant_per_s": {"rev-vdW-DF2": [7.2, 8.2, 8.9], "r²SCAN+rVV10": [6.9, 8.0, 8.7], "optB88-vdW": [6.8, 7.8, 8.6], "RPBE": [6.6, 7.7, 8.5], "range": [0.6, 0.5, 0.4], "range_without_RPBE": [0.4, 0.4, 0.3]}}, "backward": {"rev-vdW-DF2_zero_point_change_to_the_top_eV": 0.03, "rev-vdW-DF2_prefactor_over_the_top_at_300_°C_per_s": "7.7e+12", "log10_rate_constant_per_s": {"rev-vdW-DF2": [2.2, 4.1, 5.5], "r²SCAN+rVV10": [0.9, 3.0, 4.5], "optB88-vdW": [3.1, 4.8, 6.1], "RPBE": [2.4, 4.3, 5.6], "range": [2.2, 1.8, 1.6], "range_without_RPBE": [2.2, 1.8, 1.6]}}}, "in_rev-vdW-DF2": {"apart": {"Si(CH3)2(OH)*": "Si to 3 W; O to 1 W", "CH3*": "C to 3 W", "Si(CH3)(OH)*": "Si to 4 W; O to 1 W"}, "along_the_path": {"before": {"eV_against_the_top_on_the_structures_mesh": -0.46, "parting_Si5–C6_Å": 1.91, "bonded": "Si to 3 W; O to 1 W"}, "top": {"eV_against_the_top_on_the_structures_mesh": 0.0, "parting_Si5–C6_Å": 2.32, "bonded": "Si to 3 W; C to 1 W; O to 1 W"}, "after": {"eV_against_the_top_on_the_structures_mesh": -0.59, "parting_Si5–C6_Å": 3.17, "bonded": "Si to 3 W; C to 2 W; H to 1 W; O to 1 W"}}, "at_the_top": {"bonds_to_the_slab_Å": {"Si5–W(s)": [2.51, 2.58, 2.84], "C6–W(s)": [2.4], "O10–W(s)": [2.25]}, "own_bonds_Å": {"C1–Si5": 1.88, "Si5–C6": 2.32, "Si5–O10": 1.76}, "bader_charge_e": -0.44, "bader_charges_e": {"C1": -0.71, "Si5": 1.44, "C6": -0.47, "O10": -1.37}, "work_function_eV": {"clean": 5.02, "with_it": 4.29}, "d_band_centre_of_the_bonded_atoms_when_clean_eV": 0.0, "largest_move_of_a_slab_atom_Å": 0.1, "wavenumbers_cm-1": "264i 88 112 122 139 152 199 222 225 277 340 370 494 562 611 679 695 744 754 831 1206 1223 1336 1377 1394 1404 2702 2918 2939 3000 3019 3029 3601", "structure_Å": "C1 0.00 0.00 3.78; H2 1.00 -0.42 3.98; H3 0.09 1.10 3.80; H4 -0.70 -0.33 4.56; Si5 -0.54 -0.55 2.06; C6 -2.70 0.23 2.41; H7 -2.66 -0.62 3.11; H8 -3.80 0.30 2.21; H9 -2.46 1.16 2.94; O10 -1.04 -2.23 2.30; H11 -0.39 -2.85 2.68; W(s) -1.14 -2.46 0.06; W(s) -2.04 0.19 0.09; W(s) 0.74 0.18 0.03"}}, "run_times": ["a search for a fragment's poses with the learned potential PET-MAD (75 atoms): 677 s on 16 vCPUs (Intel Xeon).", "a search for a step's saddles with the learned potential PET-MAD (75 atoms): 1,013 s on 16 vCPUs (Intel Xeon).", "rev-vdW-DF2 search for a saddle and its ends in our DFT code, with the learned potential PET-MAD choosing the steps, 2 runs (75 atoms): 1,292 to 1,500 s each on 16 vCPUs (Intel Xeon).", "rev-vdW-DF2 relaxation of a slab in our DFT code (64 atoms): 78 s on 16 vCPUs (Intel Xeon).", "rev-vdW-DF2 single point on a slab in our DFT code, with a search for lower electronic states, 3 runs (64 to 75 atoms): 122 to 998 s each on 16 vCPUs (AMD EPYC, Intel Xeon).", "r²SCAN+rVV10 single point on a slab in our DFT code, with a search for lower electronic states, 2 runs (64 to 75 atoms): 151 to 160 s each on 16 vCPUs (AMD EPYC).", "optB88-vdW single point on a slab in our DFT code, with a search for lower electronic states, 2 runs (64 to 75 atoms): 45 to 160 s each on 16 vCPUs (AMD EPYC, Intel Xeon).", "RPBE single point on a slab in our DFT code, with a search for lower electronic states, 2 runs (64 to 75 atoms): 29 to 174 s each on 16 vCPUs (AMD EPYC, Intel Xeon).", "searches for saddles and their ends with a learned potential, and not DFT (75 atoms): 24 s on one shared H100.", "rev-vdW-DF2 force constants of an adsorbate by finite differences in our DFT code, 2 runs (75 atoms): 1,463 to 1,719 s each on 16 vCPUs (AMD EPYC, Intel Xeon)."]}